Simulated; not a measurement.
{"formula": "Y2Ru2Zn", "space_group": "Immm", "property": "magnetic ground state among collinear orders", "method": {"name": "r²SCAN", "program": "dft", "known_error": "On metals with no moment on V to Ni or in an f shell in our tests, it told rightly whether a magnet has a net moment or is an antiferromagnet in 4 of 7, gave moments to 7 of 18 that have no magnetic order, and made weak magnets' moments several times too large. Its competing phases and elements may have used any of our builds. Put on one zero, their energies agreed within 0.13 meV per atom in nine of ten, but about one magnetic run in fifty ended in another state."}, "notes": ["The moments are spins alone, and a site's is that within a sphere whose radius is about 0.4 of its atom's shortest bond."], "caution": "Some of these results are doubtful; see the notes after them.", "structure": {"cell": {"a": 4.318, "b": 5.487, "c": 8.404}, "sites": [["Y", "4i", 0, 0, 0.2962], ["Ru", "4g", 0, 0.2749, 0], ["Zn", "2b", 0, 0.5, 0.5]], "relaxed_in": "r²SCAN", "starting_structure": "a calculated one from the Open Quantum Materials Database"}, "values": {"magnetic_order": "ferromagnetic", "kind_of_order_is_decided_in_this_method": false, "net_moment_μB_per_formula_unit": 0.56, "magnetisation_T": 0.066, "site_moments_μB": {"Ru": 0.25}, "spin_polarisation_at_fermi_level_percent": -5, "list_of_orders": [{"order": "parallel spins", "energy_meV_per_magnetic_atom": 0}, {"order": "spins opposed in all of the Ru–Ru pairs at 4.32 Å and half at 4.73 Å", "energy_meV_per_magnetic_atom": 0.8}, {"order": "spins opposed in none of the Ru–Ru pairs at 4.32 Å and all at 4.73 Å", "energy_meV_per_magnetic_atom": 2.7}, {"order": "no moments", "energy_meV_per_magnetic_atom": 7.9}]}, "ground_state": {"method": "r²SCAN", "program": "dft", "energy_above_hull_meV_per_atom": 8}, "notes_on_the_results": {"notes": ["By their coarse meshes of k-points, the list's energies can be several meV off.", "The polarisation is averaged over about 0.1 eV, and is negative since it favours the minority spin.", "The magnetic order is undecided, since the lowest states are too close to rank with confidence. One of them has opposed spins and no net moment, and the values are for another. DFT often gives a metal weak moments that the real one lacks, so this one's may not be real.", "This is the lowest state found from 11 collinear starts. The list's distances and energies, per Ru, are from rougher runs with fewer k-points, on the structure relaxed from parallel spins. With the full k-points, and relaxed only where that promised a gain, the best other state lies 0.8 meV per Ru higher."]}}